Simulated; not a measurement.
{"formula": "Ba3Au4Sn4", "space_group": "Immm", "property": "plasma frequency and Fermi velocity", "method": {"name": "r²SCAN", "program": "The DFT code and BoltzTraP2 26.3.1", "known_error": "In our tests on 28 metals, its plasma frequencies missed the measured ones by 13% in the median and were mostly too high, most of all in the magnets Fe and FeSn, at 1.7 and 2.6 times the measured."}, "notes": ["BoltzTraP2 interpolated the bands from 850 irreducible k-points. The sums over the Fermi surface are at 300 K, without spin–orbit coupling. The plasma frequency is Drude's, unscreened. All electrons are taken to have one mean free path λ, which isn't calculated. Correlations that make electrons heavier are left out."], "structure": {"cell": {"a": 4.784, "b": 4.784, "c": 28.102}, "sites": [["Ba", "2a", 0, 0, 0], ["Ba", "4j", 0.5, 0, 0.3526], ["Au", "4i", 0, 0, 0.4497], ["Au", "4j", 0.5, 0, 0.1954], ["Sn", "4i", 0, 0, 0.2503], ["Sn", "4j", 0.5, 0, 0.0974]], "relaxed_in": "r²SCAN", "starting_structure": "a calculated one from the Alexandria database"}, "values": {"plasma_frequency_eV": 3.28, "rms_fermi_velocity_1e5_m_per_s": 4.52, "resistivity_times_mean_free_path_1e-16_ohm_m2": 22.9, "lowest_plasma_frequency_eV": 1.97, "highest_plasma_frequency_eV": 3.95, "resistivity_times_mean_free_path_along_best_axis_1e-16_ohm_m2": 17.1, "resistivity_times_mean_free_path_along_worst_axis_1e-16_ohm_m2": 60.1}, "ground_state": {"method": "r²SCAN", "program": "dft", "energy_above_hull_meV_per_atom": 35, "magnetic_order": "none"}, "notes_on_the_results": {"notes": ["The plasma frequency is 3.95 eV along b, 3.56 along a and 1.97 along c, with a root mean square of 3.28. On their own k-mesh, these sums have 0.59 states per eV and atom at the Fermi level.", "The resistivity times λ is 17.1 × 10⁻¹⁶ Ω m² along b, 18.0 along a and 60.1 along c, with a harmonic mean of 22.9."]}, "run_times": {"this_property": ["r²SCAN single point with band energies, 7 runs (11 atoms, 128 k-points): from 14 s (bands at 57 k-points) to 57 s (bands at 850 k-points) on 16 vCPUs (AMD EPYC), summing to 4.0 min.", "BoltzTraP2, band interpolation and Boltzmann transport, 4 runs (11 atoms): from 3 s (7 bands, 57 irreducible k-points) to 6 s (7 bands, 850 irreducible k-points) on 4 vCPUs (AMD EPYC), summing to 17 s.", "Together these used 66 vCPU-minutes."]}}